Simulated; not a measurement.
{"material": "amorphous Ge₂₆S₆₄Se₁₀", "family": "selector and phase-change alloys", "design": {"base": "S", "second": "Se", "second_percent": 10, "third": "Ge", "third_percent": 26, "fourth": null, "fourth_percent": 0}, "nominal_atomic_percent": {"Ge": 26.0, "S": 64.0, "Se": 10.0}, "method": "One cell of this glass, which learned potentials quenched from the melt and DFT then relaxed. One cell's values scatter about the glass's. The melts were cooled under a load, which was chosen to bring six trial glasses near their measured densities. So fast a quench leaves more disorder than a real glass has, and the composition may really crystallise or unmix. VASP then calculated the cells in r²SCAN+rVV10 at one k-point, without spin. A cell counts as relaxed if no force is over 0.15 eV/Å. A learned potential proposes how the ions follow a strain or a field, and directions in which it slides are pinned. That can leave one cell's modulus a fifth too high. The moduli are Voigt's averages, an upper bound. Neighbours are counted within 0.4 Å of the sum of their covalent radii but not across four-membered rings, and their means are over the atoms. The mean bond length averages each kind of bond's median. The formation energy is from the elements' crystals and molecules, whose runs had their own cutoff and k-meshes, with no correction. The electrons' responses are plain r²SCAN's. The spectrum is of independent electrons on a finer mesh, with the empty bands raised by HSE06's shift. Tauc's line is fitted where α is 100,000 to 400,000 per cm. The index is at 1550 nm, from that spectrum alone. The index leaves out the defects' absorption, below the Tauc gap or under 0.25 eV in r²SCAN. A nearly gapless cell's index can be a fifth from the others'.", "check_against_measurements": {"summary": "Against measurements on chalcogenide films and glasses, this method's mean error, and its root-mean-square error in a change, were: density 3% low and 4% (32 cases, and 1 with no value); Young's modulus 14% low and 20% (32 cases); index 7% high and 11% (18 cases); dielectric constant κ 4% high and 24% (8 cases, and 2 with no value); Tauc gap 22% low and 29% (27 cases). Over amorphous materials of all sorts, they were 1% high and 2% for 50 bond lengths, and 1% high and 13% for 53 coordination numbers. Between like materials the Tauc gap did no better than predicting no change. There were too few cases to judge dielectric constant κ. No formation energy or thermal conductivity was compared.", "properties": {"density": {"bar": "met", "least_change_taken_as_resolved": "10%"}, "Young's modulus": {"bar": "missed, with an error in a change of 20%, against a bar of 13% and 44% for predicting no change", "least_change_taken_as_resolved": "22%"}, "refractive index": {"bar": "missed, with an error in a change of 11%, against a bar of 3.5% and 22% for predicting no change", "least_change_taken_as_resolved": "13%"}, "mean bond length": {"bar": "missed, with an error in a change of 2.7% among films, against a bar of 2% and 22% for predicting no change", "least_change_taken_as_resolved": "4%"}, "mean coordination number": {"bar": "missed, with an error in a change of 13% (15% among films), against a bar of 10% and 69% for predicting no change", "least_change_taken_as_resolved": "17%"}}, "failed": {"Tauc gap, between like materials": "an error in a change of 29%, against a bar of 9% and 24% for predicting no change"}}, "atoms_in_the_cell": {"Ge": 26, "S": 64, "Se": 10}, "density_g_per_cm3": 2.793, "youngs_modulus_gpa": 14.065, "mean_coordination": 2.52, "mean_bond_length_angstrom": 2.227, "formation_energy_ev_per_atom": -0.208, "static_dielectric_constant": 5.66, "refractive_index": 2.097, "bulk_modulus_gpa": 9.591, "shear_modulus_gpa": 5.601, "electronic_dielectric_constant": 4.434, "hse06_gap_between_levels_at_gamma_ev": 2.743, "failures": [], "structure_from_the_learned_potential": {"cubic_cell_side_angstrom": 14.177, "positions_angstrom": {"Ge": [[12.724, 4.513, 11.179], [10.043, 6.797, 11.381], [5.401, 3.171, 11.068], [3.061, 2.911, 4.167], [4.075, 10.519, 9.103], [5.286, 12.036, 11.385], [3.602, 7.583, 7.674], [6.779, 11.547, 0.286], [11.121, 1.716, 2.933], [5.535, 3.85, 0.281], [2.375, 0.221, 3.423], [12.129, 6.064, 13.915], [8.996, 9.029, 6.074], [6.431, 6.279, 12.251], [11.214, 4.518, 4.9], [2.977, 5.478, 5.776], [13.301, 1.927, 9.085], [10.601, 13.908, 8.865], [7.688, 2.976, 3.282], [6.347, 9.55, 7.002], [13.753, 13.73, 7.056], [9.396, 1.462, 5.897], [11.708, 7.35, 7.007], [4.379, 7.16, 0.631], [8.645, 13.015, 11.831], [10.644, 13.561, 0.387]], "S": [[4.688, 11.011, 6.988], [11.639, 3.893, 14.166], [13.389, 12.441, 12.949], [14.052, 11.476, 2.292], [12.225, 9.422, 6.346], [7.343, 8.292, 1.69], [2.46, 2.068, 2.159], [9.317, 2.462, 1.863], [2.62, 8.459, 1.151], [5.784, 7.676, 8.085], [3.071, 5.454, 8.005], [11.237, 1.615, 9.873], [9.546, 0.515, 13.001], [12.541, 3.308, 3.566], [3.056, 7.691, 5.493], [3.653, 5.046, 0.498], [7.056, 8.861, 5.009], [5.831, 2.577, 2.11], [5.398, 1.828, 8.076], [0.355, 0.286, 10.05], [8.296, 10.318, 7.755], [13.967, 4.025, 9.415], [8.785, 0.216, 7.644], [7.448, 3.036, 10.127], [11.646, 11.691, 13.829], [3.389, 12.304, 10.234], [1.52, 8.218, 13.607], [10.852, 0.321, 4.653], [9.529, 7.03, 6.962], [3.576, 0.954, 5.139], [0.207, 0.114, 3.916], [12.242, 0.638, 1.324], [12.631, 7.357, 9.05], [4.608, 4.465, 4.595], [13.39, 1.723, 6.887], [10.098, 12.281, 10.314], [12.788, 5.826, 5.806], [10.141, 3.467, 6.569], [3.031, 12.382, 2.704], [7.272, 13.445, 1.335], [12.809, 6.775, 1.736], [1.561, 12.044, 1.279], [1.795, 9.877, 12.418], [8.327, 11.066, 12.914], [10.224, 7.175, 13.581], [5.742, 7.241, 2.396], [10.556, 4.747, 10.677], [9.868, 5.687, 3.515], [1.327, 13.67, 8.417], [5.326, 8.062, 13.02], [13.492, 6.35, 12.176], [6.976, 10.254, 2.123], [5.175, 2.171, 13.03], [0.19, 12.684, 5.204], [14.004, 9.498, 2.726], [12.487, 8.795, 1.42], [2.487, 8.96, 9.009], [7.39, 1.466, 4.896], [6.636, 3.441, 8.269], [7.916, 7.059, 10.779], [11.992, 12.577, 7.749], [7.341, 5.023, 13.87], [4.009, 2.171, 9.602], [4.79, 5.302, 11.104]], "Se": [[5.996, 10.022, 10.387], [1.221, 4.128, 5.017], [7.873, 5.176, 4.208], [14.033, 10.731, 11.734], [9.207, 12.79, 2.121], [13.102, 2.893, 12.869], [10.779, 9.715, 4.697], [4.612, 11.857, 13.633], [6.68, 13.867, 10.847], [11.142, 8.547, 10.136]]}}, "structure_relaxed_by_dft": {"cubic_cell_side_angstrom": 14.115, "positions_angstrom": {"Ge": [[12.697, 4.558, 10.999], [10.082, 6.887, 11.369], [5.564, 3.178, 10.999], [3.096, 2.722, 4.305], [3.861, 10.53, 9.082], [5.113, 12.059, 11.349], [3.405, 7.542, 7.706], [6.65, 11.567, 0.312], [11.133, 1.704, 2.78], [5.568, 3.858, 0.302], [2.402, 0.064, 3.445], [12.31, 6.137, 13.786], [8.851, 9.025, 6.101], [6.435, 6.344, 12.275], [11.29, 4.531, 4.737], [2.891, 5.29, 5.921], [13.225, 1.891, 8.995], [10.726, 13.749, 8.917], [7.708, 2.961, 3.241], [6.176, 9.511, 7.034], [13.706, 13.569, 6.987], [9.491, 1.486, 5.823], [11.663, 7.352, 6.851], [4.245, 7.087, 0.652], [8.485, 12.944, 11.73], [10.613, 13.472, 0.255]], "S": [[4.518, 10.984, 6.963], [11.659, 3.984, 13.979], [13.267, 12.397, 12.577], [13.865, 11.374, 2.075], [12.07, 9.492, 6.329], [7.195, 8.278, 1.719], [2.464, 1.978, 2.26], [9.291, 2.437, 1.766], [2.536, 8.439, 1.237], [5.588, 7.662, 8.148], [2.969, 5.412, 8.152], [11.391, 1.371, 10.161], [9.382, 0.508, 12.906], [12.59, 3.259, 3.444], [2.856, 7.501, 5.526], [3.605, 4.951, 0.45], [6.899, 8.817, 5.04], [5.808, 2.572, 2.136], [5.495, 1.977, 7.926], [0.683, 0.459, 9.776], [8.132, 10.209, 7.853], [13.778, 4.048, 9.13], [9.001, 0.169, 7.562], [7.59, 3.057, 10.019], [11.585, 11.628, 13.573], [3.205, 12.339, 10.208], [1.245, 8.355, 13.783], [10.822, 0.304, 4.49], [9.487, 6.984, 6.823], [3.715, 0.718, 5.126], [0.219, 0.149, 3.913], [12.235, 0.631, 1.153], [12.587, 7.35, 8.907], [4.557, 4.366, 4.7], [12.859, 1.507, 6.842], [9.919, 12.125, 10.238], [12.835, 5.899, 5.618], [10.176, 3.544, 6.422], [2.961, 12.134, 2.743], [7.328, 13.39, 1.418], [13.271, 6.553, 1.658], [1.562, 11.775, 1.249], [1.775, 9.887, 12.434], [8.098, 10.997, 12.811], [10.434, 7.327, 13.548], [5.603, 7.216, 2.428], [10.503, 4.832, 10.63], [9.922, 5.641, 3.319], [1.543, 13.946, 8.016], [5.169, 8.051, 13.004], [13.601, 6.36, 11.963], [6.773, 10.238, 2.133], [5.393, 2.16, 12.972], [13.956, 12.573, 5.014], [13.825, 9.561, 3.107], [12.414, 8.275, 2.414], [2.241, 8.989, 8.937], [7.429, 1.518, 4.927], [6.767, 3.54, 8.184], [7.933, 7.293, 10.905], [12.305, 12.335, 8.193], [7.356, 5.118, 13.913], [4.149, 2.223, 9.505], [4.886, 5.295, 11.058]], "Se": [[5.751, 9.993, 10.399], [1.23, 3.735, 5.354], [7.929, 5.188, 4.064], [14.019, 10.593, 11.552], [9.275, 12.566, 1.99], [13.071, 2.921, 12.675], [10.569, 9.951, 4.778], [4.49, 12.037, 13.62], [6.555, 13.819, 10.69], [11.134, 8.579, 9.993]]}}, "run_times": ["melt and quench on a learned NEP in LAMMPS, and an anneal on PET-MAD-S 1.6, 6 runs (100 atoms): 882 to 929 s each on 4 vCPUs (AMD EPYC).", "r²SCAN+rVV10 relaxation in VASP, 6 runs (100 atoms): 410 to 2,604 s each on 16 vCPUs (AMD EPYC, Intel Xeon).", "r²SCAN response to a field in VASP, 4 runs (100 atoms): 1,932 to 2,267 s each on 16 vCPUs (AMD EPYC).", "r²SCAN+rVV10 force constants in VASP, 4 runs (100 atoms): 502 to 1,117 s each on 16 vCPUs (AMD EPYC, Intel Xeon).", "r²SCAN+rVV10 elastic constants in VASP, 5 runs (100 atoms): 746 to 1,485 s each on 16 vCPUs (AMD EPYC, Intel Xeon).", "HSE06 levels in VASP, 4 runs (100 atoms): 161 to 221 s each on 16 vCPUs (AMD EPYC, Intel Xeon).", "r²SCAN optical spectrum in VASP, 4 runs (100 atoms): 369 to 1,049 s each on 16 vCPUs (AMD EPYC, Intel Xeon).", "r²SCAN+rVV10 elastic constants in VASP, with no result: 922 s on 16 vCPUs (Intel Xeon)."]}